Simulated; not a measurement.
{"formula": "In2Ti2O7", "space_group": "C2/m", "property": "Seebeck coefficient against doping and temperature", "of": {"carriers": "electrons"}, "method": {"name": "Boltzmann equation at a constant relaxation time, on r²SCAN's bands with spin–orbit coupling", "program": "The DFT code and BoltzTraP2 26.3.1"}, "notes": ["BoltzTraP2 interpolated the bands from 404 k-points that symmetry leaves distinct, and misses further points near the edges by about 2 meV.", "Each mass is that of one parabolic band with as many electrons and the same conductivity or Seebeck coefficient.", "The values without an axis are for grains of all orientations side by side. In so low a symmetry the axes are the conductivity's principal ones, which are found anew at each doping and temperature.", "While one sign of carrier conducts, the coefficient depends on how the relaxation time changes with energy, and not on its length. The second set of values has scattering in proportion to the density of states, which in doped crystals missed measurements by more, nearly always falling short, and sometimes had the wrong sign.", "Doping only moves the Fermi level in the static crystal's bands, which is crude at 10²¹ per cm³. Phonon drag and polarons are left out, and whether the crystal can be so doped or so heated isn't calculated.", "The remaining notes are on the crystal's structure and ground state.", "In a wide-gap oxide of Ti, V, Nb, Ta, Mo or W, the gap in r²SCAN is typically 0 to 15% below the measured edge of absorption, by our tests."], "caution": "Some of these results are doubtful; see the notes after them.", "values": {"net_doping_per_cm3": [1e+18, 1e+19, 1e+20, 1e+21], "seebeck_coefficient_microvolt_per_K": {"300 K": [-676, -478, -288, -118], "600 K": [-761, -563, -365, -172], "900 K": [-798, -600, -402, -205]}, "seebeck_coefficient_with_scattering_by_density_of_states_microvolt_per_K": {"300 K": [-539, -343, -171, -74], "600 K": [-683, -486, -292, -126], "900 K": [-748, -549, -353, -168]}, "seebeck_coefficient_by_axis_microvolt_per_K": {"best conducting": {"300 K": [-675, -478, -287, -117], "600 K": [-758, -560, -362, -169], "900 K": [-796, -598, -400, -204]}, "second": {"300 K": [-676, -479, -288, -116], "600 K": [-759, -561, -363, -170], "900 K": [-793, -594, -396, -199]}, "third": {"300 K": [-680, -482, -293, -130], "600 K": [-782, -583, -386, -197], "900 K": [-820, -622, -423, -227]}}, "conductivity_over_relaxation_time_1e18_per_ohm_m_s": {"300 K": [0.019, 0.19, 1.8, 16], "600 K": [0.015, 0.15, 1.5, 13], "900 K": [0.012, 0.12, 1.2, 11]}, "conductivity_over_relaxation_time_by_axis_1e18_per_ohm_m_s": {"best conducting": {"300 K": [0.034, 0.33, 3.2, 29], "600 K": [0.026, 0.26, 2.6, 23], "900 K": [0.021, 0.21, 2.1, 19]}, "second": {"300 K": [0.018, 0.18, 1.7, 15], "600 K": [0.014, 0.14, 1.4, 12], "900 K": [0.011, 0.11, 1.1, 10]}, "third": {"300 K": [0.0052, 0.051, 0.5, 4.5], "600 K": [0.0045, 0.045, 0.44, 4.3], "900 K": [0.004, 0.04, 0.4, 3.9]}}, "fermi_level_above_the_conduction_band_bottom_eV": {"300 K": [-0.12, -0.06, 0.0, 0.09], "600 K": [-0.32, -0.21, -0.08, 0.05], "900 K": [-0.55, -0.37, -0.19, 0.01]}, "conductivity_mass_in_electron_masses": {"300 K": [1.5, 1.5, 1.6, 1.8], "600 K": [1.9, 1.9, 1.9, 2.1], "900 K": [2.4, 2.4, 2.4, 2.6]}, "seebeck_mass_in_electron_masses": {"300 K": [4.1, 4.1, 4.3, 4.4], "600 K": [4.0, 4.0, 4.0, 3.8], "900 K": [3.5, 3.5, 3.5, 3.3]}, "highest_power_factor_over_relaxation_time_1e10_W_per_m_K2_s": {"300 K": 24, "600 K": 40, "900 K": 46}, "doping_at_that_power_factor_per_cm3": {"300 K": 6e+20, "600 K": 9e+20, "900 K": 1e+21}, "seebeck_coefficient_at_that_power_factor_microvolt_per_K": {"300 K": -153, "600 K": -179, "900 K": -205}, "gap_of_these_bands_eV": 3.8}, "structure": {"cell": {"a": 6.493, "b": 9.064, "c": 5.208, "beta": 100.72}, "sites": [["In", "4g", 0, 0.3117, 0], ["Ti", "4i", 0.2501, 0, 0.3994], ["O", "2c", 0, 0, 0.5], ["O", "4i", 0.429, 0, 0.7271], ["O", "8j", 0.2322, 0.1699, 0.2062]], "relaxed_in": "r²SCAN", "starting_structure": "a calculated one, made by putting other elements into a structure from the Materials Project or the Crystallography Open Database and relaxing it with the learned potential PET-OMat"}, "ground_state": {"method": "r²SCAN", "program": "dft", "energy_above_hull_meV_per_atom": 33, "magnetic_order": "none"}, "notes_on_the_results": {"notes": ["The bands have a gap of 3.80 eV, against a gap of 3.80 eV without spin–orbit coupling.", "Within 0.3 eV of their bottom, the conduction bands have minima at Γ (one valley), at a point near k = (0.42, 0, −0.21) (2 valleys, 0.03 eV higher) and at the zone-boundary point k = (0, 1, 0) (one valley, 0.04 eV higher). Here k is in the reciprocal axes of the conventional cell. Valleys with a barrier of under 15 meV between them count as one.", "The highest power factor is sought among the dopings of 10¹⁷ to 10²¹ per cm³ that give the coefficient the carriers' own sign, and leave the Fermi level within 0.5 eV of the gap. At 900 K it is still rising at one of those limits."], "on_the_method": {"known_error": "In our only tests with gaps over 1 eV in r²SCAN, on three oxides and TiCoSb, whose gaps reach 2.2 eV, it fell short of all 14 measured coefficients, typically by a third."}}, "run_times": {"this_property": ["r²SCAN+SOC single point with band energies, 3 runs (11 atoms, 64 k-points): from 12 s (bands at 71 k-points) to 33 s (bands at 292 k-points) on 16 vCPUs (AMD EPYC), summing to 67 s.", "BoltzTraP2, band interpolation and Boltzmann transport (11 atoms, 12 bands, 404 irreducible k-points): 8 s on 4 vCPUs (AMD EPYC).", "BoltzTraP2, band interpolation and search for valleys (11 atoms, 12 bands, 404 irreducible k-points): 5 s on 4 vCPUs (AMD EPYC).", "Together these used 19 vCPU-minutes."]}}